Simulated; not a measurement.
{"formula": "HfMnIr2", "space_group": "Fm-3m", "property": "magnetic ground state among collinear orders", "method": {"name": "r²SCAN", "program": "dft", "known_error": "On metals of V to Ni other than oxides and halides in our tests, it told rightly whether a magnet has a net moment or is an antiferromagnet in 82 of 96, made strong magnets' net moments 14% too large on average, and gave moments to 13 of 22 that have no magnetic order. Its competing phases and elements may have used any of our builds. Put on one zero, their energies agreed within 0.13 meV per atom in nine of ten, but about one magnetic run in fifty ended in another state."}, "notes": ["The moments are spins alone, and a site's is that within a sphere whose radius is about 0.4 of its atom's shortest bond.", "The values with spin–orbit coupling rest on a further run, with no atom moved and the spins started along c. All the others leave it out.", "The polarisation is averaged over about 0.1 eV.", "Moments that are too large can reverse the polarisation's sign, as they do in iron.", "In our tests r²SCAN made most magnetic metals' net moments too large, a few by over half. A weak moment can be several times too large, and even a large one may not be real."], "caution": "Some of these results are doubtful; see the notes after them.", "structure": {"cell": {"a": 6.332}, "sites": [["Hf", "4a", 0, 0, 0], ["Mn", "4b", 0.5, 0.5, 0.5], ["Ir", "8c", 0.25, 0.25, 0.25]], "relaxed_in": "r²SCAN", "starting_structure": "a calculated one from the Alexandria database"}, "values": {"magnetic_order": "ferromagnetic", "kind_of_order_is_decided_in_this_method": true, "net_moment_μB_per_formula_unit": 5.0, "magnetisation_T": 0.92, "site_moments_μB": {"Mn": 4.09, "Ir": 0.43}, "spin_polarisation_at_fermi_level_percent": 78, "with_spin_orbit": {"sizes_of_spin_moments_μB": {"Mn": 4.08, "Ir": 0.42}, "net_spin_moment_μB_per_formula_unit": 4.98}, "without_it_on_the_same_k_points": {"sizes_of_spin_moments_μB": {"Mn": 4.08, "Ir": 0.43}, "net_spin_moment_μB_per_formula_unit": 5.0}, "list_of_orders": [{"order": "parallel spins", "energy_meV_per_magnetic_atom": 0}, {"order": "spins opposed in 1/4 of the Mn–Mn pairs at 4.48 Å and half at 6.33 Å", "energy_meV_per_magnetic_atom": 58}, {"order": "spins opposed in half of the Mn–Mn pairs at 4.48 Å and all at 6.33 Å", "energy_meV_per_magnetic_atom": 78}, {"order": "spins opposed in 2/3 of the Mn–Mn pairs at 4.48 Å and 1/3 at 6.33 Å", "energy_meV_per_magnetic_atom": 85}]}, "ground_state": {"method": "r²SCAN", "program": "dft", "energy_above_hull_meV_per_atom": 29}, "notes_on_the_results": {"notes": ["By their coarse meshes of k-points, the list's energies can be several meV off.", "The crystal lies 29 meV per atom above another structure of this formula, one from OQMD in space group P4/mmm.", "This is the lowest state found from six collinear starts. The list's distances and energies, per Mn, are from rougher runs with fewer k-points, on the structure relaxed from parallel spins. With the two compared states relaxed and with the full k-points, the best other state of short period (spins opposed in half of the pairs at 4.48 Å and all at 6.33 Å) lies 74 meV per Mn higher. An order that turns over less often, as with two layers up and two down, or unevenly, as with one spin in four, lies closer to parallel spins, at +58 meV per Mn in the rougher runs, but isn't counted as the best other state. The list leaves out further states, from +86 up."]}}